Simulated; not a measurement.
{"formula": "TiNb3Sn2B2", "space_group": "P3m1", "property": "Bader charges", "method": {"name": "r²SCAN, with Bader's analysis of the density", "program": "our DFT code", "known_error": "In our tests on over 100 crystals, our DFT code's and VASP's mean charges of an element differed by 0.01 e in the median, and by about 0.3 e at most, in perchlorates, where our DFT code's match a calculation with all the electrons."}, "notes": ["Sites are numbered by element in the order of the structure's list, and are given only where an element's atoms differ by 0.05 e or more.", "A Bader charge is not an oxidation state: in a salt it's usually smaller, and in an alloy it also counts how the atoms share the space.", "Our own script averages the atoms' charges, and gives any maximum of the density on a bond between two like atoms of a non-metal or metalloid to those atoms.", "Electrons between the atoms, as in an electride, count as an atom's unless the density has a maximum there.", "The values leave out spin–orbit coupling."], "structure": {"cell": {"a": 3.274, "c": 14.012}, "sites": [["Ti", "1a", 0, 0, 0], ["Nb", "1a", 0, 0, 0.3259], ["Nb", "1b", "1/3", "2/3", 0.5024], ["Nb", "1b", "1/3", "2/3", 0.8293], ["Sn", "1a", 0, 0, 0.6655], ["Sn", "1b", "1/3", "2/3", 0.1621], ["B", "1c", "2/3", "1/3", 0.414], ["B", "1c", "2/3", "1/3", 0.9171]], "relaxed_in": "r²SCAN", "starting_structure": "a calculated one from the Open Quantum Materials Database"}, "values": {"mean_charges_e": {"Ti": 1.42, "Nb": 1.12, "Sn": -0.69, "B": -1.7}, "charges_of_unlike_sites_e": {"Sn1": -0.64, "Sn2": -0.74, "B1": -1.62, "B2": -1.78}, "mean_basin_volumes_Å3": {"Ti": 10.4, "Nb": 14.6, "Sn": 24.9, "B": 13.1}}, "ground_state": {"method": "r²SCAN", "program": "our DFT code", "energy_above_hull_meV_per_atom": 49, "magnetic_order": "none"}, "repeats": [{"of": "Bader's analysis", "report": ["The program critic2 divided VASP's r²SCAN density of our DFT code's structure among the atoms by Bader's method.", "Bader charges, in e, as each element's mean: Ti +1.38, Nb +1.08, Sn −0.68 and B −1.64.", "Where an element's atoms differ, their charges by site are: Sn1 −0.63, Sn2 −0.73, B1 −1.55 and B2 −1.72."]}], "run_times": {"this_property": ["Our DFT code, r²SCAN single point with Bader charges (8 atoms, 900 k-points): 31 s on 4 vCPUs (AMD EPYC)."]}}